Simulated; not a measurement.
{"formula": "ZrPdIn", "space_group": "P-62m", "property": "plasma frequency and Fermi velocity", "method": {"name": "r²SCAN", "program": "The DFT code and BoltzTraP2 26.3.1", "known_error": "In our tests on 28 metals, its plasma frequencies missed the measured ones by 13% in the median and were mostly too high, most of all in the magnets Fe and FeSn, at 1.7 and 2.6 times the measured."}, "notes": ["BoltzTraP2 interpolated the bands from 266 irreducible k-points. The sums over the Fermi surface are at 300 K, without spin–orbit coupling. The plasma frequency is Drude's, unscreened. All electrons are taken to have one mean free path λ, which isn't calculated. Correlations that make electrons heavier are left out."], "caution": "Some of these results are doubtful; see the notes after them.", "structure": {"cell": {"a": 7.513, "c": 3.579}, "sites": [["Zr", "3f", 0.3988, 0, 0], ["Pd", "1a", 0, 0, 0], ["Pd", "2d", "1/3", "2/3", 0.5], ["In", "3g", 0.7312, 0, 0.5]], "relaxed_in": "r²SCAN", "starting_structure": "a calculated one from the Alexandria database"}, "values": {"plasma_frequency_eV": 2.35, "rms_fermi_velocity_1e5_m_per_s": 3.03, "resistivity_times_mean_free_path_1e-16_ohm_m2": 30.0, "lowest_plasma_frequency_eV": 0.87, "highest_plasma_frequency_eV": 3.87, "resistivity_times_mean_free_path_along_best_axis_1e-16_ohm_m2": 11.3, "resistivity_times_mean_free_path_along_worst_axis_1e-16_ohm_m2": 174}, "ground_state": {"method": "r²SCAN", "program": "dft", "energy_above_hull_meV_per_atom": 7, "magnetic_order": "none"}, "notes_on_the_results": {"notes": ["The plasma frequency is 0.87 eV in the ab plane and 3.87 along c, with a root mean square of 2.35. On their own k-mesh, these sums have 0.45 states per eV and atom at the Fermi level.", "The resistivity times λ is 174 × 10⁻¹⁶ Ω m² in the ab plane and 11.3 along c, with a harmonic mean of 30.0.", "Its free electrons move almost only along one direction. Such a metal often opens a gap by a Peierls distortion, which needs a larger cell or less symmetry than the relaxation allows.", "The remaining notes are on the crystal's structure and ground state.", "The crystal lies 7 meV per atom above another structure of this formula, one from our own calculations in space group P-62c."]}, "run_times": {"this_property": ["r²SCAN single point with band energies, 2 runs (9 atoms, 297 k-points): 24 s (bands at 49 k-points) and 29 s (bands at 120 k-points) on 4 vCPUs (AMD EPYC).", "r²SCAN single point with band energies, 3 runs (9 atoms, 297 k-points): from 23 s to 30 s (both of those: bands at 320 k-points) on 16 vCPUs (AMD EPYC), summing to 77 s.", "BoltzTraP2, band interpolation and Boltzmann transport, 3 runs (9 atoms, 5 bands): from 4 s (49 irreducible k-points) to 5 s (266 irreducible k-points) on 4 vCPUs (AMD EPYC), summing to 13 s.", "Together these used 25 vCPU-minutes."]}}